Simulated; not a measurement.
{"formula": "C12H22Cl2CoN2O12", "space_group": "P-1", "property": "Bader charges", "method": {"name": "r²SCAN+U+rVV10 (U = 2.3 eV on Co), with Bader's analysis of the density", "program": "our DFT code", "known_error": "In our tests on over 100 crystals, our DFT code's and VASP's mean charges of an element differed by 0.01 e in the median, and by about 0.3 e at most, in perchlorates, where our DFT code's match a calculation with all the electrons."}, "notes": ["Sites are numbered by element in the order of the structure's list, and are given only where an element's atoms differ by 0.05 e or more.", "A Bader charge is not an oxidation state: in a salt it's usually smaller, and in an alloy it also counts how the atoms share the space.", "Our own script averages the atoms' charges, and gives any maximum of the density on a bond between two like atoms of a non-metal or metalloid to those atoms.", "The remaining notes are on the crystal's structure and ground state.", "In our tests on oxides, the gap in r²SCAN with a U missed measured ones by 0.5 eV on average, and was about as often too wide as too narrow.", "r²SCAN+U+rVV10 can choose the wrong magnetic order, or give one to a crystal that really has none."], "caution": "The crystal's structure or ground state is in some doubt; see the notes after the results.", "values": {"mean_charges_e": {"N": -1.32, "H": 0.49, "Co": 1.49, "C": 0.5, "O": -1.27, "Cl": -0.21}, "charges_of_unlike_sites_e": {"H1": 0.08, "H2": 0.63, "H3": 0.63, "H4": 0.64, "H5": 0.64, "H6": 0.64, "H7": 0.64, "H8": 0.64, "H9": 0.12, "H10": 0.12, "H11": 0.63, "C1": 1.74, "C2": 0.56, "C3": 0.0, "C4": -0.01, "C5": 0.68, "C6": 0.03}, "mean_basin_volumes_Å3": {"N": 14.2, "H": 3.0, "Co": 9.3, "C": 8.9, "O": 17.8, "Cl": 29.5}}, "structure": {"cell": {"a": 6.918, "b": 7.158, "c": 11.362, "alpha": 87.33, "beta": 77.13, "gamma": 64.48}, "sites": [["N", "2i", 0.1913, 0.7183, 0.5513], ["H", "2i", 0.0527, 0.2764, 0.5266], ["H", "2i", 0.0661, 0.4376, 0.7463], ["H", "2i", 0.0796, 0.6385, 0.6901], ["H", "2i", 0.1339, 0.6388, 0.877], ["H", "2i", 0.2458, 0.5657, 0.9881], ["H", "2i", 0.2239, 0.3285, 0.13], ["H", "2i", 0.2419, 0.0988, 0.8452], ["H", "2i", 0.2989, 0.1473, 0.967], ["H", "2i", 0.414, 0.9109, 0.2521], ["H", "2i", 0.3915, 0.162, 0.5784], ["H", "2i", 0.4776, 0.2175, 0.0709], ["Co", "1a", 0, 0, 0], ["C", "2i", 0.0445, 0.866, 0.2507], ["C", "2i", 0.0924, 0.7523, 0.4588], ["C", "2i", 0.1656, 0.8232, 0.3498], ["C", "2i", 0.3537, 0.8556, 0.3363], ["C", "2i", 0.3696, 0.7507, 0.5361], ["C", "2i", 0.4603, 0.8173, 0.4305], ["O", "2i", 0.0261, 0.5836, 0.7656], ["O", "2i", 0.1081, 0.9489, 0.16], ["O", "2i", 0.1151, 0.1825, 0.7341], ["O", "2i", 0.1774, 0.6863, 0.9423], ["O", "2i", 0.2859, 0.0401, 0.9215], ["O", "2i", 0.3352, 0.3132, 0.0554], ["Cl", "2i", 0.4931, 0.7054, 0.658]], "relaxed_in": "r²SCAN+U+rVV10 (U = 2.3 eV on Co)", "starting_structure": "a measured one from the Crystallography Open Database"}, "ground_state": {"method": "r²SCAN+U+rVV10", "program": "our DFT code", "energy_above_hull_meV_per_atom": 154, "magnetic_order": "ferromagnetic", "kind_of_order_is_decided_in_this_method": false}, "notes_on_the_results": {"notes": ["The basins leave out 2% of the cell, where the density is under 0.001 electrons per bohr³.", "The remaining notes are on the crystal's structure and ground state.", "Its volume ends 7% smaller than in the measured structure from which it began. The calculation leaves out thermal and zero-point expansion.", "The magnetic order is undecided, since the lowest states are too close to rank with confidence."]}, "run_times": {"this_property": ["Our DFT code, r²SCAN+U+rVV10 single point with Bader charges (51 atoms, 96 k-points, spin-polarised): 2.2 min on 16 vCPUs (AMD EPYC)."]}}